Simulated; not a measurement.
{"formula": "TiNbGe", "space_group": "P4/nmm", "property": "orbital make-up of the electronic states", "method": {"name": "r²SCAN, with Löwdin's projections of the states", "program": "our DFT code", "known_error": "In our tests on 61 crystals, our DFT code and VASP agreed within 0.05 eV on a centre and 1 point on a share nine times in ten, but another choice of orbitals often changes a share by 10 to 60% of itself, and typically moves a centre by 0.1 eV, or by 0.3 for an early metal's d and 0.7 for a metal's p."}, "notes": ["Our DFT code projects the states on free atoms' orbitals, made orthogonal by Löwdin's method, and our own script averages over energy, so counts and shares are approximate.", "A shell's centre is the mean energy of the middle 80% of its filled states, over all its element's atoms, and its marks are the means around their 10% and 90% points. Its count includes its share of the bonds, so a formally empty shell has one too.", "Energies are from the Fermi level, and states are counted down to −17 eV. A shell may have gaps between its marks, so its centre is a mean and needn't be a level. Weight in a distant band can pull a mark far out, and the centre too.", "Densities of states are of both spins, and are converged to about 5%, except beside narrow peaks and in dips. Those at the Fermi level are averaged over about 0.1 eV, so beside a steep edge they take in its tail.", "The rest of the states lies in shells that aren't named, such as most elements' outer s, or in no orbital, as between the atoms. Most metals' empty p shells aren't projected on, so their neighbours' counts and shares take in part of that weight."], "caution": "The crystal's structure or ground state is in some doubt; see the notes after the results.", "structure": {"origin_choice": 2, "cell": {"a": 3.657, "c": 7.353}, "sites": [["Ti", "2a", 0.75, 0.25, 0], ["Nb", "2c", 0.25, 0.25, 0.3684], ["Ge", "2c", 0.25, 0.25, 0.7354]], "relaxed_in": "r²SCAN", "starting_structure": "a calculated one from the Alexandria database"}, "values": {"filled_shells": {"Ti 3d": {"electrons_per_atom": 3.0, "centre_eV": -1.61, "lower_mark_eV": -4.2, "upper_mark_eV": -0.4}, "Nb 4d": {"electrons_per_atom": 4.3, "centre_eV": -2.35, "lower_mark_eV": -5.7, "upper_mark_eV": -0.6}, "Ge 4s": {"electrons_per_atom": 1.3, "centre_eV": -9.5, "lower_mark_eV": -10.3, "upper_mark_eV": -7.5}, "Ge 4p": {"electrons_per_atom": 3.0, "centre_eV": -3.47, "lower_mark_eV": -5.1, "upper_mark_eV": -1.8}}, "states_at_the_fermi_level_per_eV_per_atom": 0.48, "mean_states_per_eV_per_atom_in_ranges_from_the_fermi_level": {"−1.5 to 0 eV": 0.72, "−0.3 to 0 eV": 0.51, "0 to 0.3 eV": 0.48, "0 to 1.5 eV": 0.68}, "shares_at_the_fermi_level_percent": {"Ti 3d": 47, "Nb 4d": 46, "Ge 4p": 4, "the rest": 3}, "states_at_the_fermi_level_per_eV_per_atom_of_its_element": {"Ti 3d": 0.68, "Nb 4d": 0.66, "Ge 4s": 0.004, "Ge 4p": 0.061}}, "ground_state": {"method": "r²SCAN", "program": "our DFT code", "energy_above_hull_meV_per_atom": 65, "magnetic_order": "antiferromagnetic"}, "notes_on_the_results": {"notes": ["Within 1.5 eV of the Fermi level the density of states, per eV and atom and averaged over about 0.1 eV, is highest (0.98) at −1.30 eV. It stays above half of that from −2.03 to −0.38 eV, which reaches beyond those 1.5 eV. Within 1.5 eV of the Fermi level it is lowest (0.44) at +0.10 eV.", "The remaining notes are on the crystal's structure and ground state.", "The crystal lies 65 meV per atom above another structure of this formula, one from OQMD in space group P-62m.", "DFT often gives a metal weak moments that the real one lacks, so this one's may not be real.", "In its magnetic order, a distortion shifts atoms by up to 0.01 Å, which is averaged out in the structure that is given."]}, "run_times": {"this_property": ["Our DFT code, r²SCAN single point with density of states (12 atoms, 250 k-points, 1,458-point k-mesh for the density of states, spin-polarised): 1.7 min on 16 vCPUs (Intel Xeon)."]}}